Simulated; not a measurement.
{"formula": "C8H12N2O3", "space_group": "P2_1", "property": "Bader charges", "method": {"name": "r²SCAN+rVV10, with Bader's analysis of the density", "program": "our DFT code", "known_error": "In our tests on over 100 crystals, our DFT code's and VASP's mean charges of an element differed by 0.01 e in the median, and by about 0.3 e at most, in perchlorates, where our DFT code's match a calculation with all the electrons."}, "notes": ["Sites are numbered by element in the order of the structure's list, and are given only where an element's atoms differ by 0.05 e or more.", "A Bader charge is not an oxidation state: in a salt it's usually smaller, and in an alloy it also counts how the atoms share the space.", "Our own script averages the atoms' charges, and gives any maximum of the density on a bond between two like atoms of a non-metal or metalloid to those atoms.", "The remaining notes are on the crystal's structure and ground state.", "In a crystal of molecules, the gap in r²SCAN+rVV10 was typically 35 to 45% narrower than by G₀W₀ in our tests."], "structure": {"cell": {"a": 5.102, "b": 9.694, "c": 8.472, "beta": 106.63}, "sites": [["C", "2a", 0.0081, 0, 0.4529], ["C", "2a", 0.0689, 0.0732, 0.3069], ["C", "2a", 0.1112, 0.825, 0.2797], ["C", "2a", 0.1514, 0.8607, 0.4604], ["C", "2a", 0.2008, 0.9824, 0.0708], ["C", "2a", 0.2674, 0.8529, 0.9883], ["C", "2a", 0.322, 0.7271, 0.2491], ["C", "2a", 0.4562, 0.8849, 0.8842], ["H", "2a", 0.0894, 0.2765, 0.7731], ["H", "2a", 0.0624, 0.7846, 0.524], ["H", "2a", 0.1067, 0.6349, 0.7599], ["H", "2a", 0.0913, 0.0587, 0.5663], ["H", "2a", 0.0703, 0.8139, 0.9098], ["H", "2a", 0.2506, 0.1388, 0.3446], ["H", "2a", 0.3343, 0.5412, 0.501], ["H", "2a", 0.3696, 0.8707, 0.5222], ["H", "2a", 0.3632, 0.9595, 0.789], ["H", "2a", 0.3522, 0.4288, 0.0393], ["H", "2a", 0.4777, 0.18, 0.9197], ["H", "2a", 0.5037, 0.7911, 0.8269], ["O", "2a", 0.2161, 0.0993, 0.015], ["O", "2a", 0.2777, 0.4804, 0.5775], ["O", "2a", 0.4198, 0.6329, 0.3468], ["N", "2a", 0.1168, 0.9606, 0.2037], ["N", "2a", 0.391, 0.748, 0.1106]], "relaxed_in": "r²SCAN+rVV10", "starting_structure": "a measured one from the Crystallography Open Database"}, "values": {"mean_charges_e": {"C": 0.59, "H": 0.13, "O": -1.24, "N": -1.3}, "charges_of_unlike_sites_e": {"C1": 0.55, "C2": 0.33, "C3": 0.33, "C4": 0.01, "C5": 1.54, "C6": 0.37, "C7": 1.57, "C8": -0.02, "H1": 0.07, "H2": 0.03, "H3": 0.04, "H4": 0.04, "H5": 0.06, "H6": 0.06, "H7": 0.63, "H8": 0.06, "H9": 0.06, "H10": 0.02, "H11": 0.5, "H12": 0.04, "O1": -1.25, "O2": -1.19, "O3": -1.26}, "mean_basin_volumes_Å3": {"C": 6.9, "H": 5.5, "O": 17.2, "N": 11.8}}, "ground_state": {"method": "r²SCAN+rVV10", "program": "our DFT code", "energy_above_hull_meV_per_atom": 151, "magnetic_order": "none"}, "notes_on_the_results": {"notes": ["The remaining notes are on the crystal's structure and ground state.", "Its volume ends 7% smaller than in the measured structure from which it began. The calculation leaves out thermal and zero-point expansion."]}, "run_times": {"this_property": ["Our DFT code, r²SCAN+rVV10 single point with Bader charges (50 atoms, 108 k-points): 17 s on 16 vCPUs (AMD EPYC)."]}}